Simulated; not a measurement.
{"step": "CH2N* → CH2* + N*", "face": "θ-CuAl₂(001)", "about": "Part of a network of reactions for the thermal atomic layer deposition of CuAl2 on itself. The slab was cut from the crystal at rev-vdW-DF2's lattice (a = 6.044, c = 4.870 Å), and is 7.1 Å thick, with its lowest 55% of atoms held and Al outermost. In rev-vdW-DF2 it had the lowest surface energy of 29 endings of 9 low-index faces that aren't polar, each in its smallest cell, at chemical potentials midway between those of the film's equilibria with its two neighbouring solids. In rev-vdW-DF2's tests of this slab with Cl, CO and an adatom, a finer k-mesh than the energies' moved an energy of adsorption by up to 0.07 eV (5.8%), a wider cell (where the site was the same) by 0.02 eV (1.8%), and more held layers by 0.10 eV (8.0%), where the percentages are of those energies' mean size. The film is taken to be this form of the crystal, though it may grow in another, or be amorphous.", "method": "Plane-wave PAW DFT in our DFT code. rev-vdW-DF2 made the structures and vibrations, from starts that learned potentials proposed, and r²SCAN+rVV10, optB88-vdW and RPBE are single points on those structures. optB88-vdW is close kin to rev-vdW-DF2, so their agreement shows little, and RPBE has no dispersion, so it binds large fragments too weakly. A star marks what is adsorbed. Each fragment is alone in its cell on a clean face, where a film that grows is crowded and rough. Energies are electronic, with no zero-point energy unless they say so. The slab is Al64Cu24, with its lowest 48 atoms held, in a cell of 1.46 nm² by 22.5 Å, with a dipole correction. Its k-mesh is 3×3 for structures and 3×3 for energies, which are extrapolated from a Gaussian smearing of 0.2 eV. Each energy had a search for lower electronic states. rev-vdW-DF2's also tested for a magnet, and the other methods have spin only where it found one. Wavenumbers are with the slab held still, so by the reduced mass the stretch of a bond to one of its atoms is too low, by up to about half where that atom is much the lighter. Reactants and products are each at their lowest found, and apart, from runs that aren't among those timed here. Atoms count as bonded within 1.22 times the sum of their covalent radii plus 0.1 Å, and hollows of different stacking aren't told apart.", "search": "The learned potential PET-MAD began 18 scans and 40 guesses with the bonds half made, and refined the lowest, which it also tried at 24 other places. Another learned potential climbed from 32 copies of the lowest tops. DFT tried 2 of the lowest paths, and a lower one may exist. Moves between sites and conformers are taken to be faster than the step. One calculator jumped between all these structures, which is the likely cause of any warning on its trajectory's energy.", "known_errors": ["Against 15 barriers of small molecules on Ru, Rh, Ir and NiAl, derived from measurements (three are those of functionals that match molecular beams, one of them RPBE), the mean absolute error was 0.41 eV (46% of the mean size) in rev-vdW-DF2, 0.50 (55%) in r²SCAN+rVV10, 0.35 (39%) in optB88-vdW and 0.16 (18%) in RPBE. On average rev-vdW-DF2 put the 7 from the gas 0.56 eV (77%) too low, the 5 splittings on the surface 0.29 eV (31%) too low and the 3 recombinations 0.28 eV (22%) too high. In rev-vdW-DF2, 29 differences between them of over 0.2 eV (0.87 on average) were 58% off, and 86% had the right sign. So rev-vdW-DF2 missed our pass mark (0.2 eV and 25%, with differences under 50% off and 85% right in sign). RPBE met it. Trends between faces are barely tested. No measured case had a halogen, a precursor or a large ligand, or was on Mo or a silicide.", "A random 162 steps were searched again on PET-MAD alone, about three times as hard and from another seed. In rev-vdW-DF2 its top was over 0.1 eV lower (about 14% of a typical barrier) in 24, and that much higher in 11. Only 10 of the lower ones were converged saddles that lead to the products, and those were at most 0.5 eV lower.", "As a test of the program alone, VASP made r²SCAN+rVV10 single points on the same structures for 1099 steps of smaller fragments without spin. Its barriers differed from our DFT code's by a mean 0.004 eV (0.6% of their mean size), and by at most 0.03."], "outcome": "The top is a saddle that was converged on DFT's forces, with a negative curvature along its mode. DFT relaxations from its two sides gave the structures before and after it. Those could stop at 0.05 eV/Å, so either may be a shelf and no true minimum.", "top_above_the_reactants_eV": {"rev-vdW-DF2": 1.1, "r²SCAN+rVV10": 1.22, "optB88-vdW": 1.02, "RPBE": 1.1, "range": "0.20 eV, 18% of their mean size (0.20 eV without RPBE)"}, "reaction_energy_eV": {"rev-vdW-DF2": -0.92, "r²SCAN+rVV10": -1.1, "optB88-vdW": -1.01, "RPBE": -0.92, "range": "0.18 eV, 18% of their mean size (0.18 eV without RPBE)", "signs": "agree"}, "rates": {"about": "By transition-state theory, at kT/h over the highest in free energy of the top and the two sides, with no tunnelling, diffusion or count of equivalent paths. Where two fragments meet, a constant is per site, and is to be multiplied by both coverages. The adsorbate's atoms vibrate harmonically on a rigid slab, with imaginary modes and those under 50 cm⁻¹ raised to that, which understates the entropy of what is loosely bound.", "°C": [200, 300, 400], "forward": {"rev-vdW-DF2_zero_point_change_to_the_top_eV": -0.09, "rev-vdW-DF2_prefactor_over_the_top_at_300_°C_per_s": "1.5e+13", "log10_rate_constant_per_s": {"rev-vdW-DF2": [2.4, 4.3, 5.7], "r²SCAN+rVV10": [1.0, 3.2, 4.8], "optB88-vdW": [3.3, 5.1, 6.3], "RPBE": [2.4, 4.3, 5.7], "range": [2.3, 1.9, 1.5], "range_without_RPBE": [2.3, 1.9, 1.5]}}, "backward": {"rev-vdW-DF2_zero_point_change_to_the_top_eV": -0.04, "rev-vdW-DF2_prefactor_over_the_top_at_300_°C_per_s": "1.4e+13", "log10_rate_constant_per_s": {"rev-vdW-DF2": [-8.0, -4.2, -1.6], "r²SCAN+rVV10": [-11.3, -6.9, -3.9], "optB88-vdW": [-8.1, -4.4, -1.7], "RPBE": [-8.0, -4.3, -1.6], "range": [3.3, 2.7, 2.3], "range_without_RPBE": [3.3, 2.7, 2.3]}}}, "in_rev-vdW-DF2": {"apart": {"CH2N*": "C to 1 Al; N to 2 Al", "CH2*": "C to 2 Al", "N*": "N to 3 Al"}, "along_the_path": {"before": {"eV_against_the_top_on_the_structures_mesh": -0.88, "parting_C1–N4_Å": 1.52, "bonded": "C to 1 Al; N to 3 Al"}, "top": {"eV_against_the_top_on_the_structures_mesh": 0.0, "parting_C1–N4_Å": 2.2, "bonded": "C to 2 Al; N to 3 Al"}, "after": {"eV_against_the_top_on_the_structures_mesh": -1.2, "parting_C1–N4_Å": 2.98, "bonded": "C to 2 Al; N to 3 Al"}}, "at_the_top": {"bonds_to_the_slab_Å": {"C1–Al(s)": [2.0, 2.48], "N4–Al(s)": [1.85, 1.87, 1.96]}, "own_bonds_Å": {"C1–H2": 1.1, "C1–H3": 1.1}, "bader_charge_e": -2.78, "bader_charges_e": {"C1": -0.79, "H2": 0.04, "H3": 0.02, "N4": -2.05}, "work_function_eV": {"clean": 4.06, "with_it": 4.07}, "largest_move_of_a_slab_atom_Å": 0.65, "wavenumbers_cm-1": "374i 144 271 461 475 541 570 662 837 1333 2948 3045", "structure_Å": "C1 0.00 0.00 1.90; H2 -0.42 0.70 2.63; H3 0.78 -0.61 2.39; N4 1.02 1.75 1.04; Al(s) 1.59 0.28 0.02; Al(s) -1.10 -0.73 0.40; Al(s) 2.43 2.94 0.36; Al(s) -0.44 2.43 0.14"}}, "run_times": ["a search for a fragment's poses with the learned potential PET-MAD (92 atoms): 264 s on 16 vCPUs (AMD EPYC).", "a search for a step's saddles with the learned potential PET-MAD (92 atoms): 844 s on 16 vCPUs (AMD EPYC).", "rev-vdW-DF2 search for a saddle and its ends in our DFT code, with the learned potential PET-MAD choosing the steps, 2 runs (92 atoms): 811 to 991 s each on 16 vCPUs (AMD EPYC).", "rev-vdW-DF2 relaxation of a slab in our DFT code (88 atoms): 45 s on 16 vCPUs (AMD EPYC).", "rev-vdW-DF2 single point on a slab in our DFT code, with a search for lower electronic states, 3 runs (88 to 92 atoms): 23 to 300 s each on 16 vCPUs (AMD EPYC).", "r²SCAN+rVV10 single point on a slab in our DFT code, with a search for lower electronic states, 2 runs (88 to 92 atoms): 96 to 152 s each on 16 vCPUs (AMD EPYC).", "optB88-vdW single point on a slab in our DFT code, with a search for lower electronic states, 2 runs (88 to 92 atoms): 29 to 76 s each on 16 vCPUs (AMD EPYC).", "RPBE single point on a slab in our DFT code, with a search for lower electronic states, 2 runs (88 to 92 atoms): 28 to 36 s each on 16 vCPUs (AMD EPYC).", "searches for saddles and their ends with a learned potential, and not DFT (92 atoms): 22 s on one shared H100.", "rev-vdW-DF2 force constants of an adsorbate by finite differences in our DFT code (92 atoms): 592 s on 16 vCPUs (AMD EPYC)."]}